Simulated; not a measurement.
{"formula": "La5Ag2Sb", "space_group": "I4/mcm", "property": "orbital make-up of the electronic states", "method": {"name": "r²SCAN, with Löwdin's projections of the states", "program": "our DFT code", "known_error": "In our tests on 61 crystals, our DFT code and VASP agreed within 0.05 eV on a centre and 1 point on a share nine times in ten, but another choice of orbitals often changes a share by 10 to 60% of itself, and typically moves a centre by 0.1 eV, or by 0.3 for an early metal's d and 0.7 for a metal's p."}, "notes": ["Our DFT code projects the states on free atoms' orbitals, made orthogonal by Löwdin's method, and our own script averages over energy, so counts and shares are approximate.", "A shell's centre is the mean energy of the middle 80% of its filled states, over all its element's atoms, and its marks are the means around their 10% and 90% points. Its count includes its share of the bonds, so a formally empty shell has one too.", "Energies are from the Fermi level, and states are counted down to −12 eV, or −17 for La 5d, Sb 5s and Sb 5p. A shell may have gaps between its marks, so its centre is a mean and needn't be a level. Weight in a distant band can pull a mark far out, and the centre too.", "Densities of states are of both spins, and are converged to about 5%, except beside narrow peaks and in dips. Those at the Fermi level are averaged over about 0.1 eV, so beside a steep edge they take in its tail.", "The rest of the states lies in shells that aren't named, such as most elements' outer s, or in no orbital, as between the atoms. Most metals' empty p shells aren't projected on, so their neighbours' counts and shares take in part of that weight.", "The d shell of La is wide enough to take in part of the neighbours' states, so its weight in the filled states and at the Fermi level can be too high.", "The f shell of La is empty in the free atom, so its count is mixed in from other states, and its weight in the filled states and at the Fermi level depends much on the projection.", "These states are calculated without spin–orbit coupling, which would split Sb 5p."], "caution": "The crystal's structure or ground state is in some doubt; see the notes after the results.", "values": {"filled_shells": {"La 5d": {"electrons_per_atom": 2.3, "centre_eV": -1.42, "lower_mark_eV": -4.1, "upper_mark_eV": -0.2}, "La 4f": {"electrons_per_atom": 0.1, "centre_eV": -1.27, "lower_mark_eV": -4.4, "upper_mark_eV": -0.1}, "Ag 4d": {"electrons_per_atom": 9.7, "centre_eV": -5.18, "lower_mark_eV": -5.4, "upper_mark_eV": -4.9}, "Sb 5s": {"electrons_per_atom": 1.5, "centre_eV": -9.44, "lower_mark_eV": -9.6, "upper_mark_eV": -8.9}, "Sb 5p": {"electrons_per_atom": 3.7, "centre_eV": -2.75, "lower_mark_eV": -3.4, "upper_mark_eV": -1.7}}, "states_at_the_fermi_level_per_eV_per_atom": 1.0, "mean_states_per_eV_per_atom_in_ranges_from_the_fermi_level": {"−1.5 to 0 eV": 0.82, "−0.3 to 0 eV": 0.99, "0 to 0.3 eV": 1.26, "0 to 1.5 eV": 1.52}, "shares_at_the_fermi_level_percent": {"La 5d": 76, "La 4f": 7, "Ag 4d": 2, "Sb 5p": 2, "the rest": 13}, "states_at_the_fermi_level_per_eV_per_atom_of_its_element": {"La 5d": 1.21, "La 4f": 0.11, "Ag 4d": 0.068, "Sb 5s": 0.031, "Sb 5p": 0.14}}, "structure": {"cell": {"a": 8.601, "c": 13.449}, "sites": [["La", "4c", 0, 0, 0], ["La", "16l", 0.1584, 0.6584, 0.149], ["Ag", "8h", 0.37, 0.87, 0], ["Sb", "4a", 0, 0, 0.25]], "relaxed_in": "r²SCAN", "starting_structure": "a calculated one from the Alexandria database"}, "ground_state": {"method": "r²SCAN", "program": "our DFT code", "energy_above_hull_meV_per_atom": 41, "magnetic_order": "ferromagnetic"}, "notes_on_the_results": {"notes": ["Within 1.5 eV of the Fermi level the density of states, per eV and atom and averaged over about 0.1 eV, is highest (3.32) at the upper end of that range. Within 1.5 eV of the Fermi level it is lowest (0.23) at the lower end of that range.", "The remaining notes are on the crystal's structure and ground state.", "DFT often gives a metal weak moments that the real one lacks, so this one's may not be real."]}, "run_times": {"this_property": ["Our DFT code, r²SCAN single point with density of states (16 atoms, 200 k-points, 25×25×25 k-mesh for the density of states, spin-polarised): 29 min on 16 vCPUs (Intel Xeon)."]}}